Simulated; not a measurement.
{"formula": "Ba(PF6)2", "space_group": "P1", "property": "spin–orbit splittings at the band edges", "method": {"name": "r²SCAN with spin–orbit coupling", "program": "dft", "known_error": "In our tests on 11 semiconductors with no atom heavier than tellurium, r²SCAN's split-off energies were typically 5% under the measured ones (in Carrier and Wei, arXiv:cond-mat/0403409), while its gaps are usually too narrow, and its spin splittings have had only one test against measurement (Sakano et al., arXiv:1205.3005)."}, "notes": ["The bands, and so the gap, were made self-consistent with spin–orbit coupling, with no atom moved.", "Coordinates of k are in the reciprocal axes of the conventional cell.", "The remaining notes are on the crystal's structure and ground state.", "The gap of a halide in r²SCAN+rVV10 is typically 25 to 35% too narrow, by our tests."], "caution": "The crystal's structure or ground state is in some doubt; see the notes after the results.", "values": {"r²SCAN_gap_without_the_coupling_eV": 8.56, "r²SCAN_gap_with_the_coupling_eV": 8.56, "valence_top_at": "near k = (0, 0.42, 0.46)", "conduction_bottom_at": "Γ", "valence_spin_splitting_meV": 1, "valence_spin_splitting_coefficient_α_eV_Å": "under 0.05", "conduction_spin_splitting_meV": 0, "conduction_spin_splitting_coefficient_α_eV_Å": "under 0.05"}, "structure": {"cell": {"a": 4.882, "b": 5.212, "c": 9.228, "alpha": 76.11, "beta": 74.83, "gamma": 61.99}, "sites": [["Ba", "1a", 0, 0, 0], ["P", "1a", 0.3052, 0.31, 0.2643], ["P", "1a", 0.3079, 0.4551, 0.7344], ["F", "1a", -0.031, 0.5045, 0.206], ["F", "1a", 0.0322, 0.5308, 0.8964], ["F", "1a", 0.0827, 0.7476, 0.6496], ["F", "1a", 0.1663, 0.1443, 0.4027], ["F", "1a", 0.2491, 0.5617, 0.3493], ["F", "1a", 0.1457, 0.2701, 0.7053], ["F", "1a", 0.459, 0.6256, 0.7912], ["F", "1a", 0.3771, 1.0622, 0.1544], ["F", "1a", 0.4601, 0.4747, 0.1029], ["F", "1a", 0.5193, 0.1521, 0.8441], ["F", "1a", 0.5766, 0.3668, 0.5955], ["F", "1a", 0.6604, 0.1162, 0.2947]], "relaxed_in": "r²SCAN+rVV10", "starting_structure": "a guess, made by putting other elements into another crystal's structure, and relaxing or resizing it with learned potentials"}, "ground_state": {"method": "r²SCAN+rVV10", "program": "dft", "energy_above_hull_meV_per_atom": 0, "magnetic_order": "none"}, "notes_on_the_results": {"notes": ["Without the coupling, neither edge is a threefold level that lies clear of the other bands, so no split-off energy is given.", "Spins at the valence edge: the band's two branches lie 1.3 meV apart. The edge lies 0.115 Å⁻¹ from the zone-boundary point k = (0, 0.5, 0.5), where time reversal makes them meet, and under 1 meV higher than the band there. Near that point they have no splitting that is linear in k, or one with a coefficient under 0.05 eV Å. The fit gives about 0.009, which is too small to be resolved here.", "Spins at the conduction edge: the band's two branches lie within 1 meV of each other. Near Γ they have no splitting that is linear in k, or one with a coefficient under 0.05 eV Å. The fit gives about 0.010, which is too small to be resolved here.", "The remaining notes are on the crystal's structure and ground state.", "The crystal's relaxation moved far from the starting structure.", "Learned potentials relaxed some other structures of this formula and put them higher, and DFT didn't calculate them, so one may still be lower."]}, "run_times": {"this_property": ["r²SCAN single point (15 atoms, 60 k-points): 20 s on 4 vCPUs (AMD EPYC).", "r²SCAN single point (15 atoms, 192 k-points): 15 s on 16 vCPUs (AMD EPYC).", "r²SCAN single point with band energies (15 atoms, 60 k-points, bands at 176 k-points): 19 s on 16 vCPUs (AMD EPYC).", "r²SCAN single point with band energies (15 atoms, 60 k-points, bands at 14 k-points): 19 s on 4 vCPUs (AMD EPYC).", "r²SCAN+SOC single point with band energies (15 atoms, 60 k-points, with a search for the band edges over many further k-points): 46 s on 16 vCPUs (AMD EPYC).", "Together these used 24 vCPU-minutes."]}}